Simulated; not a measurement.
{"material": "amorphous SiO₂/largely crystalline HfO₂ with an oxide layer of 75% Sc and 25% Ba", "family": "dipole layers between amorphous silica and largely crystalline hafnia", "design": {"dopant": "Ba", "codopant": "Sc", "share": 75}, "added_cations_1e14_per_cm2": {"Ba": 1.81, "Sc": 5.44}, "method": "Learned potentials made this structure. NEP89 quenched the two films, and PET-MAD relaxed them, and then, with every mass set to 25 u, melted the middle of the stack at 5000 K, held it at 3200 K for 4.5 ps, cooled it to 1400 K in 9 ps and then to 100 K, and relaxed it. r²SCAN at 500 eV (PAW, Γ point, dipole correction) then relaxed it for up to 12 steps, towards 0.12 eV/Å. Atoms tagged 0 stayed where the potentials put them, and those tagged 2 moved as one body. The undoped stacks' and crystalline oxides' values were calculated beforehand in the DFT code, with the same PAW files. A threshold shift is the vacuum step of a blank, which is the same stack with a layer of HfO₂, less this stack's.", "check_against_measurements": "This method missed its check: for six elements, differences between mean shifts were 0.32 V off, where 0.25 was allowed and predicting no change gives 0.44. That supports a large change's direction, and not its size. The other quantities are unchecked. No measured shift was compared for Ba. Measured with Sc alone, in other stacks: −0.05 V for a whole film of its oxide, with fixed charge taken out (Adachi et al., ECS Transactions 11(4), 157, 2007).", "limits": "There is no silicon channel, gate metal or fixed charge, and the layer was put at the interface by hand. The potentials have no explicit long-range electrostatics. PET-MAD's energies favour large dipoles more than r²SCAN's do, so it probably exaggerates differences between layers. The slab's free faces can set its gap. The melt's height is fixed by an assumed volume for each oxide, which the added thickness mostly repeats.", "note": "This is one small glass. Its step scatters from glass to glass by 0.6 to 1.2 V, depending on the layer, so only the mean of many is a prediction. A state's shares are as the DFT code divides it among the atoms, and another division would give other shares.", "zero_of_the_shifts": "The blank only adds HfO₂ to HfO₂, which should shift nothing, yet its vacuum step lies 0.26 ± 0.05 V from that of the stack with no layer, for an unknown cause. So the zero of these shifts is unsure by about that much, and those from the blank were mostly more negative than the measured ones.", "threshold_shift_of_all_cells_V": {"mean": -0.555, "standard_error": 0.081, "cells": 128, "mean_from_the_stack_with_no_layer": -0.291}, "r2SCAN": {"vacuum_step_hafnia_less_silica_eV": -2.052, "slab_gap_eV": 3.991, "highest_filled_state_shares": {"O": 0.94, "Si": 0.02, "Hf": 0.02, "Sc": 0.03, "Ba": 0.0}, "lowest_empty_state_shares": {"O": 0.4, "Si": 0.0, "Hf": 0.59, "Sc": 0.01, "Ba": 0.0}, "threshold_shift_V": 1.036, "largest_force_left_eV_per_angstrom": 0.114, "dopants": {"Ba": {"effective_coordination_number": 6.35, "oxygen_bond_angstrom": 2.766, "share_of_its_oxygens_on_Si": 0.44, "share_of_its_oxygens_on_Hf": 0.56}, "Sc": {"effective_coordination_number": 4.72, "oxygen_bond_angstrom": 2.062, "share_of_its_oxygens_on_Si": 0.35, "share_of_its_oxygens_on_Hf": 0.65}}, "Si_O_Si_bridges": 43, "oxygens_on_one_Si": 10, "O_O_bonds": 0}, "structure_from_the_learned_potentials": {"cell_angstrom": [10.5, 10.5, 29.0], "elements": "O Si O O O Si Si Si Si O O Si O O O O Si O O O O O O Si O Si O O O O O Si O O O O Si O O Si O O Si O Si Si O O O Si Si Si Si O Si Si O Si O O O Si Si O O O O O O O O O O Hf O O O Hf Hf Hf O O O Hf O O O O Hf Hf Hf Hf O Hf Hf O O O O O Hf Hf O O O Hf Hf Hf O O O O O O O Hf O O O O O O O Hf O O Hf Hf Hf O O Hf O O O O Hf O O O O O O Hf O Sc Sc O Sc O O O Sc O Ba O Sc Ba O O O Sc O", "tags": "1001110111111100000110001101011101111010101110000101000111010000011100012222111221212111111121221122212122212222111211122112121221112211221122121111111111111111111", "positions_angstrom": [[2.047, 7.378, 12.582], [4.524, 10.298, 5.841], [1.972, 4.996, 6.387], [3.225, 0.082, 9.728], [0.58, 2.4, 14.493], [4.132, 3.858, 12.678], [3.104, 3.962, 6.957], [10.101, 3.635, 13.89], [5.771, 8.573, 11.056], [0.906, 8.359, 10.362], [1.372, 3.944, 10.041], [1.178, 8.655, 11.954], [1.748, 1.736, 11.329], [7.359, 2.572, 10.109], [4.598, 0.019, 7.479], [3.506, 0.895, 5.178], [0.924, 6.164, 6.852], [7.426, 4.479, 6.234], [9.435, 8.549, 8.551], [5.785, 7.736, 16.051], [8.073, 6.84, 12.836], [1.912, 10.171, 6.782], [0.801, 6.593, 8.421], [9.848, 1.529, 6.185], [10.288, 9.017, 12.663], [0.691, 2.924, 11.1], [3.828, 8.836, 5.617], [8.064, 0.928, 12.154], [4.62, 3.964, 6.29], [2.962, 3.402, 13.749], [2.936, 6.059, 10.505], [10.392, 7.522, 9.426], [3.237, 8.404, 8.135], [5.552, 3.258, 13.145], [0.222, 3.794, 12.384], [3.989, 5.522, 12.914], [2.898, 0.588, 11.259], [7.57, 10.186, 7.434], [9.862, 2.27, 10.49], [2.565, 8.672, 6.661], [9.452, 6.652, 10.45], [9.697, 3.078, 6.592], [8.466, 1.507, 10.7], [6.232, 9.631, 12.159], [3.36, 6.68, 11.929], [2.15, 1.126, 6.061], [9.974, 0.565, 7.498], [9.91, 5.659, 6.468], [6.497, 2.114, 6.821], [2.878, 4.536, 9.983], [7.138, 0.727, 6.251], [8.032, 6.49, 11.244], [8.919, 4.444, 6.94], [8.658, 4.427, 8.558], [4.135, 9.626, 8.764], [7.352, 4.082, 9.484], [5.395, 9.121, 9.593], [2.151, 2.592, 14.929], [6.092, 4.233, 8.436], [2.249, 9.847, 12.064], [2.488, 2.455, 6.957], [8.942, 10.105, 8.316], [6.124, 3.7, 6.893], [1.508, 7.546, 6.178], [8.492, 1.073, 5.406], [7.316, 5.127, 10.732], [8.586, 0.157, 9.789], [4.573, 7.704, 11.673], [3.309, 4.565, 8.422], [6.03, 0.002, 5.305], [0.724, 1.404, 5.328], [3.807, 3.713, 11.069], [3.637, 2.807, 22.004], [5.387, 3.924, 22.286], [0.14, 5.334, 21.804], [5.381, 5.294, 23.754], [3.849, 7.294, 18.47], [7.14, 0.159, 19.725], [7.274, 5.417, 19.758], [7.14, 1.34, 23.395], [7.138, 0.084, 21.813], [0.243, 1.777, 17.984], [1.886, 0.044, 23.767], [5.23, 3.243, 18.411], [7.135, 8.058, 21.996], [5.371, 9.462, 20.083], [2.076, 9.479, 19.863], [0.068, 9.416, 18.116], [1.79, 7.993, 18.322], [3.7, 0.346, 19.542], [0.119, 5.524, 19.741], [1.909, 3.014, 18.312], [3.626, 5.334, 21.804], [8.996, 2.953, 18.203], [8.891, 3.922, 22.288], [8.884, 5.297, 23.755], [4.202, 9.983, 17.677], [3.593, 4.451, 18.235], [8.893, 0.045, 23.765], [5.388, 0.045, 23.768], [5.385, 9.175, 22.295], [5.463, 8.38, 17.889], [3.634, 0.083, 21.811], [7.174, 7.792, 10.727], [0.14, 2.807, 22.006], [3.631, 6.586, 23.389], [1.888, 3.925, 22.292], [0.202, 0.347, 19.538], [0.139, 0.085, 21.807], [0.134, 8.059, 21.999], [5.391, 2.487, 23.815], [1.88, 7.738, 23.819], [8.965, 4.133, 20.138], [0.022, 6.946, 18.261], [8.765, 1.388, 19.506], [3.639, 1.338, 23.395], [7.157, 4.049, 18.304], [8.899, 6.676, 20.016], [1.922, 1.462, 19.814], [1.89, 2.487, 23.822], [5.385, 7.735, 23.817], [1.804, 7.056, 16.508], [5.301, 3.009, 16.442], [7.132, 6.588, 23.384], [0.033, 4.405, 17.954], [7.13, 5.333, 21.8], [7.431, 7.1, 15.003], [8.886, 9.175, 22.291], [0.14, 1.336, 23.395], [3.622, 1.877, 18.093], [7.285, 9.555, 18.026], [8.792, 8.065, 18.501], [7.142, 2.808, 22.001], [8.881, 7.737, 23.816], [1.781, 6.748, 19.913], [1.77, 4.166, 20.08], [1.883, 9.175, 22.292], [3.633, 8.058, 22.005], [5.655, 1.548, 19.519], [6.695, 5.258, 15.096], [1.884, 5.295, 23.766], [8.889, 2.488, 23.822], [8.867, 9.394, 20.154], [0.134, 6.589, 23.389], [6.043, 1.09, 14.784], [0.105, 6.003, 16.377], [4.559, 1.078, 16.143], [8.796, 7.156, 16.47], [3.485, 5.681, 19.776], [6.824, 7.059, 18.708], [7.943, 9.022, 14.397], [2.12, 3.504, 16.278], [6.88, 3.27, 15.018], [2.862, 1.184, 15.23], [9.312, 0.501, 15.337], [10.327, 4.984, 14.746], [8.284, 9.125, 12.536], [3.941, 5.588, 15.73], [8.608, 3.069, 13.964], [5.38, 4.544, 20.138], [4.224, 1.075, 11.988], [5.974, 1.118, 12.816], [8.181, 2.393, 16.564]]}, "structure_after_r2SCAN": {"cell_angstrom": [10.5, 10.5, 29.0], "elements": "O Si O O O Si Si Si Si O O Si O O O O Si O O O O O O Si O Si O O O O O Si O O O O Si O O Si O O Si O Si Si O O O Si Si Si Si O Si Si O Si O O O Si Si O O O O O O O O O O Hf O O O Hf Hf Hf O O O Hf O O O O Hf Hf Hf Hf O Hf Hf O O O O O Hf Hf O O O Hf Hf Hf O O O O O O O Hf O O O O O O O Hf O O Hf Hf Hf O O Hf O O O O Hf O O O O O O Hf O Sc Sc O Sc O O O Sc O Ba O Sc Ba O O O Sc O", "tags": "1001110111111100000110001101011101111010101110000101000111010000011100012222111221212111111121221122212122212222111211122112121221112211221122121111111111111111111", "positions_angstrom": [[2.091, 7.389, 12.547], [4.524, 10.298, 5.841], [1.972, 4.996, 6.387], [3.276, 0.084, 9.749], [0.766, 2.531, 14.437], [4.281, 3.908, 12.54], [3.104, 3.962, 6.957], [10.306, 3.748, 13.786], [5.806, 8.583, 10.968], [0.926, 8.385, 10.342], [1.42, 3.918, 9.942], [1.232, 8.675, 11.929], [1.78, 1.731, 11.301], [7.38, 2.55, 10.091], [4.598, 0.019, 7.479], [3.506, 0.895, 5.178], [0.924, 6.164, 6.852], [7.426, 4.479, 6.234], [9.435, 8.549, 8.551], [6.102, 7.871, 15.849], [8.211, 6.839, 12.758], [1.912, 10.171, 6.782], [0.801, 6.593, 8.421], [9.848, 1.529, 6.185], [10.354, 9.058, 12.641], [0.769, 2.946, 11.043], [3.828, 8.836, 5.617], [8.173, 0.952, 12.141], [4.62, 3.964, 6.29], [3.113, 3.433, 13.562], [2.924, 6.075, 10.474], [10.418, 7.538, 9.407], [3.237, 8.404, 8.135], [5.718, 3.335, 12.983], [0.439, 3.905, 12.296], [4.124, 5.569, 12.792], [2.946, 0.605, 11.268], [7.57, 10.186, 7.434], [9.9, 2.324, 10.49], [2.565, 8.672, 6.661], [9.484, 6.64, 10.396], [9.697, 3.078, 6.592], [8.53, 1.534, 10.678], [6.297, 9.699, 11.992], [3.401, 6.714, 11.865], [2.15, 1.126, 6.061], [9.974, 0.565, 7.498], [9.91, 5.659, 6.468], [6.497, 2.114, 6.821], [2.9, 4.553, 9.953], [7.138, 0.727, 6.251], [8.081, 6.469, 11.19], [8.919, 4.444, 6.94], [8.658, 4.427, 8.558], [4.135, 9.626, 8.764], [7.356, 4.07, 9.47], [5.44, 9.08, 9.493], [2.356, 2.707, 14.801], [6.092, 4.233, 8.436], [2.31, 9.857, 12.067], [2.488, 2.455, 6.957], [8.942, 10.105, 8.316], [6.124, 3.7, 6.893], [1.508, 7.546, 6.178], [8.492, 1.073, 5.406], [7.339, 5.105, 10.727], [8.636, 0.155, 9.806], [4.578, 7.777, 11.605], [3.309, 4.565, 8.422], [6.03, 0.002, 5.305], [0.724, 1.404, 5.328], [3.9, 3.739, 10.96], [4.059, 3.084, 21.712], [5.809, 4.201, 21.994], [0.562, 5.611, 21.512], [5.802, 5.572, 23.462], [4.258, 7.505, 18.209], [7.544, 0.405, 19.429], [7.681, 5.662, 19.466], [7.561, 1.618, 23.103], [7.559, 0.361, 21.521], [0.629, 2.039, 17.743], [2.308, 0.322, 23.475], [5.636, 3.466, 18.148], [7.556, 8.335, 21.704], [5.787, 9.704, 19.811], [2.462, 9.718, 19.619], [0.474, 9.68, 17.82], [2.21, 8.254, 18.027], [4.073, 0.573, 19.302], [0.525, 5.793, 19.45], [2.295, 3.245, 18.085], [4.047, 5.612, 21.512], [9.378, 3.192, 17.897], [9.312, 4.2, 21.996], [9.305, 5.574, 23.463], [4.498, 10.16, 17.45], [3.995, 4.659, 17.972], [9.314, 0.322, 23.473], [5.809, 0.322, 23.476], [5.806, 9.452, 22.003], [5.851, 8.605, 17.64], [4.056, 0.36, 21.519], [7.189, 7.752, 10.692], [0.561, 3.085, 21.714], [4.052, 6.863, 23.097], [2.309, 4.202, 22.0], [0.574, 0.597, 19.248], [0.56, 0.362, 21.515], [0.555, 8.336, 21.707], [5.812, 2.765, 23.523], [2.301, 8.015, 23.527], [9.367, 4.392, 19.851], [0.437, 7.226, 17.985], [9.139, 1.652, 19.222], [4.06, 1.615, 23.103], [7.544, 4.306, 18.007], [9.307, 6.931, 19.721], [2.297, 1.699, 19.577], [2.312, 2.764, 23.53], [5.807, 8.012, 23.525], [2.204, 7.279, 16.243], [5.606, 3.168, 16.204], [7.554, 6.865, 23.092], [0.412, 4.673, 17.684], [7.552, 5.611, 21.508], [7.738, 7.182, 14.834], [9.307, 9.453, 21.999], [0.561, 1.614, 23.103], [4.002, 2.097, 17.883], [7.677, 9.805, 17.725], [9.197, 8.313, 18.216], [7.563, 3.086, 21.709], [9.302, 8.015, 23.524], [2.193, 6.999, 19.613], [2.177, 4.429, 19.813], [2.305, 9.453, 22.0], [4.054, 8.336, 21.713], [6.06, 1.779, 19.243], [6.944, 5.365, 14.94], [2.306, 5.573, 23.474], [9.31, 2.765, 23.53], [9.284, 9.662, 19.863], [0.555, 6.867, 23.097], [6.281, 1.185, 14.623], [0.485, 6.239, 16.137], [4.805, 1.246, 15.974], [9.16, 7.354, 16.25], [3.892, 5.922, 19.488], [7.218, 7.317, 18.458], [8.018, 9.099, 14.178], [2.438, 3.713, 16.073], [7.124, 3.388, 14.79], [3.054, 1.307, 15.146], [9.45, 0.572, 15.034], [10.481, 5.11, 14.625], [8.355, 9.188, 12.329], [4.3, 5.785, 15.533], [8.829, 3.152, 13.746], [5.795, 4.784, 19.861], [4.255, 1.129, 11.996], [6.07, 1.175, 12.681], [8.483, 2.531, 16.347]]}, "run_times": ["melt and quench of 2 cells with the learned potential PET-MAD, 64 runs (163 atoms): 2,089 to 5,390 s each on 4 vCPUs (AMD EPYC, Intel Xeon).", "r²SCAN relaxation, 128 runs (163 atoms): 116 to 1,160 s each on 16 vCPUs (AMD EPYC, Intel Xeon).", "HSE06 single point, 4 runs (163 atoms): 442 to 1,558 s each on 16 vCPUs (AMD EPYC, Intel Xeon)."]}